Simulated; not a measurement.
{"formula": "Sr3InN3", "space_group": "P6_3/m", "property": "refractive index and optical absorption", "method": {"name": "r²SCAN by independent particles, moved to HSE06's gap, without excitons, local fields, phonons or spin–orbit coupling", "program": "dft", "known_error": "In our tests on 54 crystals with direct gaps over 1.2 eV, it missed the refractive index measured below the gap by 3% on average, while Abbe numbers were about a quarter too high, and absorption near the edge was often only half the measured."}, "notes": ["The onsets share the error of HSE06's gap. In our tests on 150 semiconductors to which it gave 1 to 4 eV, HSE06 missed the measured gap by 0.3 eV on average, and was up to about 1 eV too narrow in ionic ones."], "caution": "Some of these results are doubtful; see the notes after them.", "values": {"refractive_index_at_long_wavelengths": 2.53, "electronic_permittivity": 6.42, "refractive_index_at_589_nm": 2.95, "refractive_index_at_589_nm_by_polarisation": {"across c": 3.14, "along c": 2.52}, "birefringence_at_long_wavelengths": 0.448, "birefringence_at_589_nm": 0.621, "abbe_number": null, "onset_of_direct_absorption_at_1_per_μm_eV": 1.62, "onset_above_band_gap_eV": 0.45, "onset_of_direct_absorption_at_10_per_μm_eV": 2.31, "direct_absorption_at_589_nm_per_μm": 7.2, "efficiency_of_an_ideal_solar_cell_0.5_μm_thick_by_direct_absorption_percent": 19.7}, "structure": {"cell": {"a": 7.791, "c": 5.442}, "sites": [["Sr", "6h", 0.3489, 0.0692, 0.25], ["In", "2c", "1/3", "2/3", 0.25], ["N", "6h", 0.0769, 0.6949, 0.25]], "relaxed_in": "r²SCAN", "starting_structure": "a calculated one from the Alexandria database"}, "ground_state": {"method": "r²SCAN", "program": "dft", "energy_above_hull_meV_per_atom": 71, "magnetic_order": "none"}, "notes_on_the_results": {"notes": ["Every transition is moved up by 0.54 eV, which makes the least direct gap 1.32 eV, as in HSE06. The band gap in HSE06 is 1.17 eV, and without phonons nothing is absorbed between the two.", "The transition across r²SCAN's least direct gap, at Γ, is forbidden or nearly so: its Kane energy 2|p|²/m is under 0.01 eV. The first transition at that point whose mean Kane energy is 1 eV or more lies 0.30 eV higher.", "Direct absorption that is under 1 per μm, but can still matter in a thick piece, begins at the least direct gap of 1.32 eV.", "Some polarisation reaches 1 per μm at 1.61 eV, and at 1.77 eV all of them do, a spread of 0.16 eV. By axis, it is first reached at 1.61 eV across c and 1.77 eV along c.", "Up to 8 eV, the mean ε₂, smoothed by 0.1 eV, has peaks of 7.8 at 3.3 eV, 5.3 at 4.1 eV and 5.3 at 6.7 eV.", "Light of 589 nm lies above the direct gap, so the index there is the real part of a complex one, which we haven't tested and which can change fast with the wavelength. The mean index rises by 0.1844 from 656 to 486 nm, for an Abbe number of 10.6, which doesn't count, since the crystal absorbs at or near those wavelengths.", "Sunlight (AM1.5G) offers 41.7 mA/cm² above the band gap of 1.17 eV, of which a film 500 nm thick on a mirror, with no reflection at its front, absorbs 25.0 by direct transitions. With only the radiative loss of a perfect absorber with that gap, a film's efficiency would be 19.7%.", "The remaining notes are on the crystal's structure and ground state.", "At its size, the gap in r²SCAN is typically 20 to 40% too narrow, by our tests, and can be under half the real one."]}, "run_times": {"this_property": ["HSE06 single point with band energies (14 atoms, 80 k-points, bands at 3 k-points): 31 s on 16 vCPUs (AMD EPYC).", "r²SCAN single point with independent-particle optics (14 atoms, 175 k-points, 143 bands, k·p interpolation between the k-points): 57 s on 4 vCPUs (AMD EPYC).", "r²SCAN single point with independent-particle optics (14 atoms, 175 k-points, 1 k-point for the optics, 51 empty bands): 18 s on 4 vCPUs (AMD EPYC).", "Together these used 13 vCPU-minutes."]}}